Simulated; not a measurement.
{"formula": "Ag3ZnF7", "space_group": "Cm", "property": "surface energy and band edges", "of": {"face": "(0 0 1)", "terminations": ["half a plane of F, with F at 1.09 Å beneath it as cut", "half a plane of F, with F at 0.25 Å beneath it as cut"]}, "method": {"name": "r²SCAN on a slab", "program": "dft"}, "notes": ["The cut leaves half of one plane on each side, and a face that ends in a whole plane can have very different values.", "The cut breaks 17.0 Ag–F (2.08 to 2.60 Å) and 3.4 Zn–F (2.04 Å) bonds per nm², besides 3.4 Ag–F (2.70 Å) contacts, for the two new faces together.", "The slab's two sides differ, so its energy and stress are their means, and any pair of numbers is in the order of the terminations.", "The slab is bare and stoichiometric. A learned potential (PET-OMat) chose its cut and starting positions, from which r²SCAN relaxed it, with its middle held.", "The remaining notes are on the crystal's structure and ground state.", "r²SCAN can choose the wrong magnetic order, or give one to a crystal that really has none."], "caution": "Some of these results are doubtful; see the notes after them.", "values": {"mean_surface_energy_J_per_m2": null, "ionisation_energy_eV": null, "electron_affinity_eV": null}, "structure": {"cell": {"a": 7.563, "b": 7.767, "c": 5.572, "beta": 114.2}, "sites": [["Ag", "2a", 0, 0, 0], ["Ag", "4b", 0.0077, 0.2745, 0.5018], ["Zn", "2a", 0.5036, 0, 0.9999], ["F", "2a", 0.3341, 0, 0.1947], ["F", "2a", 0.6621, 0, 0.778], ["F", "2a", 0.9959, 0, 0.4585], ["F", "4b", 0.1429, 0.3019, 0.2446], ["F", "4b", 0.3713, 0.2045, 0.7591]], "relaxed_in": "r²SCAN", "starting_structure": "a calculated one from the Alexandria database", "slab": {"atoms": 66, "thickness_A": 15.2, "surface_cell": {"a": 7.77, "b": 7.56, "gamma": 90.0}}}, "ground_state": {"method": "r²SCAN", "program": "dft", "energy_above_hull_meV_per_atom": 63, "magnetic_order": "antiferromagnetic"}, "notes_on_the_results": {"notes": ["Those differ slightly, which adds to the error of any difference between the runs, and can by itself fail a check.", "The slab, or the cell that it's set against, may not have kept the crystal's state of spins and orbitals. More than 3.5 Å below the face, neighbouring atoms move 0.7 Å against each other as the slab relaxes, so it may no longer be a piece of this crystal. So its figures are unreliable, and none is given as a value.", "The remaining notes are on the crystal's structure and ground state.", "Started from a learned potential's guess instead, DFT relaxes the crystal into another form, with space group P-1 and 13.65 Å³ per atom, which is 5 meV per atom lower.", "Without a U, the gap in r²SCAN of a compound with moments on an open d shell can be several times too narrow."], "on_the_method": {"known_error": "None applies, since it gives no value."}}, "run_times": {"this_property": ["The learned potential PET-OMat, first guess at the structure, which DFT may not use (11 atoms): 13 s on 4 vCPUs (AMD EPYC).", "The learned potential PET-OMat, screening and relaxations of candidate slabs, 3 runs (at most 96 atoms): from 1.7 min (1 face) to 6.3 min (13 faces) on 16 vCPUs (Intel Xeon), summing to 10 min.", "r²SCAN single point, 31 runs (spin-polarised): from 17 s (11 atoms, 240 k-points) to 28 min (132 atoms, 12 k-points, cell with vacuum) on 16 vCPUs, summing to 4.6 h.", "r²SCAN single point (132 atoms, 35 k-points, spin-polarised, cell with vacuum): 19 min on 32 vCPUs (Intel Xeon).", "r²SCAN relaxation in a fixed cell, 13 runs (spin-polarised, cell with vacuum): from 3.0 min (33 atoms, 49 k-points, 3 steps) to 20 min (66 atoms, 35 k-points, 6 steps) on 16 vCPUs (Intel Xeon), summing to 2.4 h.", "r²SCAN relaxation in a fixed cell (132 atoms, 20 k-points, spin-polarised, cell with vacuum, 9 steps): 36 min on 32 vCPUs (Intel Xeon).", "r²SCAN single point with band energies, 3 runs (spin-polarised): from 15 s (11 atoms, 147 k-points, bands at 1 k-point) to 26 min (66 atoms, 70 k-points, bands at 29 k-points, cell with vacuum) on 16 vCPUs (Intel Xeon), summing to 39 min.", "r²SCAN single point with band energies (132 atoms, 35 k-points, bands at 17 k-points, spin-polarised, cell with vacuum): 32 min on 32 vCPUs (Intel Xeon).", "r²SCAN single point with band energies (11 atoms, 48 k-points, bands at 1 k-point, spin-polarised): 26 s on 4 vCPUs (Intel Xeon).", "r²SCAN single point (132 atoms, 35 k-points, spin-polarised, cell with vacuum): 76 min on 32 vCPUs (Intel Xeon).", "r²SCAN relaxation in a fixed cell, with its SCF unconverged (33 atoms, 25 k-points, spin-polarised, cell with vacuum): 13 min on 16 vCPUs (Intel Xeon).", "r²SCAN relaxation in a fixed cell (33 atoms, 25 k-points, spin-polarised, cell with vacuum, 17 steps): 96 min on 32 vCPUs (Intel Xeon).", "HSE06 single point with band energies (11 atoms, 48 k-points, bands at 4 k-points, spin-polarised): 42 s on 16 vCPUs (Intel Xeon).", "Together these used 269 vCPU-hours.", "These runs were for 6 cuts of its faces together."]}}